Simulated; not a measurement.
{"formula": "SrCaCrNbO6", "space_group": "Pc", "property": "effective masses", "method": {"name": "r²SCAN+U without spin–orbit coupling or phonons, as the bare bands' conductivity masses, averaged over each edge's carriers at 300 K", "program": "The DFT code and BoltzTraP2 26.3.1"}, "notes": ["A carrier's mass is the harmonic mean over directions.", "The distance to the next band is the least at one k-point, among the states within 0.1 eV of the edge.", "The moments are held in their order, which a real crystal may have lost at 300 K. Another order, even of nearly the same energy, can halve or double a heavy mass.", "These masses can depend strongly on the U, and with the same U two codes differed by a quarter in one of our tests. Real carriers in such a crystal may hop as small polarons, which are left out.", "The remaining notes are on the crystal's structure and ground state.", "In our tests on oxides, the gap in r²SCAN with a U missed measured ones by 0.5 eV on average, and was about as often too wide as too narrow.", "r²SCAN+U can choose the wrong magnetic order, or give one to a crystal that really has none."], "caution": "Some of these results are doubtful; see the notes after them.", "values": {"electron_mass_mₑ": 1.5, "electron_masses_by_direction_mₑ": {"along b": 1.3, "along a": 1.3, "normal to the ab plane": 2.5}, "electron_density_of_states_mass_mₑ": 3.0, "effective_density_of_conduction_states_at_300_K_per_cm3": 1.3e+20, "distance_to_the_next_conduction_band_of_its_spin_eV": 0.0, "hole_mass_mₑ": 12, "hole_masses_by_direction_mₑ": {"at 13° from a": 11, "along b": 12, "at 13° from the normal to the ab plane": 15}, "hole_density_of_states_mass_mₑ": 14, "effective_density_of_valence_states_at_300_K_per_cm3": 1.3e+21, "distance_to_the_next_valence_band_of_its_spin_eV": 0.0}, "structure": {"cell": {"a": 5.507, "b": 5.541, "c": 9.541, "beta": 125.2}, "sites": [["Sr", "2a", 0, 0.2304, 0], ["Ca", "2a", 0.4867, 0.2882, 0.4982], ["Cr", "2a", 0.2462, 0.2488, 0.7494], ["Nb", "2a", 0.7468, 0.2478, 0.2501], ["O", "2a", 0.0707, 0.0372, 0.2872], ["O", "2a", 0.4427, 0.4747, 0.2212], ["O", "2a", 0.4969, 0.0365, 0.7115], ["O", "2a", 0.55, 0.2669, -0.0001], ["O", "2a", 0.9211, 0.2405, 0.4994], ["O", "2a", 1.0024, 0.4755, 0.7801]], "relaxed_in": "r²SCAN+U (U = 1 eV on Cr)", "starting_structure": "a calculated one from the Materials Project"}, "ground_state": {"method": "r²SCAN+U", "program": "dft", "energy_above_hull_meV_per_atom": 13, "magnetic_order": "antiferromagnetic"}, "notes_on_the_results": {"notes": ["Two bands of one spin meet at the valence top.", "The magnetic cell is twice as large as the crystal's primitive cell. That folds the bands, so the next band can be the same one, brought from another wavevector."], "on_the_method": {"known_error": "We have no test on magnets or on bands as narrow as its holes', whose masses depend strongly on the functional and the U, and whose real carriers often hop as small polarons."}}, "run_times": {"this_property": ["r²SCAN+U single point with band energies, 9 runs (40 atoms, 75 k-points, spin-polarised): from 57 s (bands at 2 k-points) to 13 min (bands at 270 k-points) on 16 vCPUs (AMD EPYC), summing to 44 min.", "BoltzTraP2, band interpolation and Boltzmann transport (40 atoms, 24 bands, 591 irreducible k-points): 35 s on 4 vCPUs (AMD EPYC).", "Together these used 12 vCPU-hours."]}}